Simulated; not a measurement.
{"formula": "LiInVCl6", "space_group": "P-31c", "property": "magnetic ground state among collinear orders", "method": {"name": "r²SCAN+U (U = 1 eV on V)", "program": "dft", "known_error": "On oxides and halides with a U in our tests, it told rightly whether a magnet has a net moment or is an antiferromagnet in 158 of 184, missed measured ordered moments by 0.3 μB on average, and gave an order to 10 of 11 that really have none. Its competing phases and elements may have used any of our builds. Put on one zero, their energies agreed within 0.13 meV per atom in nine of ten, but about one magnetic run in fifty ended in another state."}, "notes": ["The moments are spins alone, and a site's is that within a sphere whose radius is about 0.4 of its atom's shortest bond.", "In our tests on five chlorides and bromides, the gap in r²SCAN with a U was up to 1.5 eV too narrow."], "caution": "Some of these results are doubtful; see the notes after them.", "values": {"magnetic_order": "antiferromagnetic", "kind_of_order_is_decided_in_this_method": true, "net_moment_μB_per_formula_unit": 0.0, "site_moments_μB": {"V": [2.48, -2.48]}, "list_of_orders": [{"order": "the ground state's order (spins opposed in 2/3 of the V–V pairs at 6.36 Å and 1/3 at 6.89 Å)", "energy_meV_per_magnetic_atom": -3.1}, {"order": "spins opposed in 2/3 of the V–V pairs at 6.36 Å and half at 6.89 Å", "energy_meV_per_magnetic_atom": -3.0}, {"order": "spins opposed in 2/3 of the V–V pairs at 6.36 Å and 2/3 at 6.89 Å", "energy_meV_per_magnetic_atom": -3.0}, {"order": "parallel spins", "energy_meV_per_magnetic_atom": 0}]}, "structure": {"cell": {"a": 6.364, "c": 11.652}, "sites": [["Li", "2b", 0, 0, 0], ["In", "2c", "1/3", "2/3", 0.25], ["V", "2d", "2/3", "1/3", 0.25], ["Cl", "12i", 0.0048, 0.3483, 0.629]], "relaxed_in": "r²SCAN+U (U = 1 eV on V)", "starting_structure": "a calculated one from the Alexandria database"}, "ground_state": {"method": "r²SCAN+U", "program": "dft", "energy_above_hull_meV_per_atom": 12}, "notes_on_the_results": {"notes": ["By their coarse meshes of k-points, the list's energies can be several meV off.", "Spins are opposed in 2/3 of the V–V pairs at 6.36 Å and in 1/3 at 6.89 Å. The spins form (100) layers 1.8 to 3.7 Å apart, two up and two down. With its spins parallel, the net moment is 3.00 μB per formula unit, which counts the spin outside the spheres too.", "This is the lowest state found from seven collinear starts. The list's distances and energies, per V, are from rougher runs with fewer k-points, on the structure relaxed from parallel spins. With the full k-points, and relaxed only where that promised a gain, this state lies 3.1 meV per V below parallel spins. Relaxing this order promised next to no gain, so its structure is the one to which the parallel start relaxed. The list leaves out further states, from +0.1 up."]}}